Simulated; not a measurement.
{"formula": "ZrTiCo", "space_group": "Imma", "property": "relaxed structure and formation energy", "method": {"name": "r²SCAN", "program": "dft", "known_error": "On magnetic metals in our tests, it missed measured formation enthalpies by 0.08 eV per atom and volumes by 2% on average. Its competing phases and elements may have used any of our builds. Put on one zero, their energies agreed within 0.13 meV per atom in nine of ten, but about one magnetic run in fifty ended in another state."}, "notes": ["A learned potential took the relaxation's first steps, and DFT finished it. No distortion of lower symmetry was looked for, except any that an order of spins or orbitals brings, so the crystal may be unstable against one.", "The hull is built from a list of measured and predicted phases of these elements, in the same method. Most of those were relaxed by a learned potential and then loosely by DFT, which in a few left the potential's cell as it was.", "In our tests the cohesive energies of 22 transition metals missed by 0.4 eV per atom on average, and a compound carries its elements' errors in proportion.", "The states at the Fermi level are averaged over about 0.1 eV.", "The formation energy is relative to ω-Zr (lower in r²SCAN than its usual form), ω-Ti (lower in r²SCAN than its usual form) and ferromagnetic fcc Co (lower in r²SCAN than its usual form).", "Our list of phases has no other structure of this formula, so none was compared.", "r²SCAN puts the magnetic metals Cr, Fe and Co too low in energy beside many of their compounds, so one that has been made can seem unstable, most of all where that element is among its competing phases. In our tests, the formation energies of CoSb, Co₂P, Zr₂Co, HfCo₂, FeGe, FeSi and Cr₃Si lay about 0.1 to 0.2 eV per atom above measured ones, but those of Pt's alloys with Cr or Fe (CrPt₃, FePt, FePt₃ and Fe₃Pt) lay about as far below."], "caution": "Some of these results are doubtful; see the notes after them.", "structure": {"cell": {"a": 5.31, "b": 5.46, "c": 6.674}, "sites": [["Zr", "4e", 0, 0.25, 0.609], ["Ti", "4a", 0, 0, 0], ["Co", "4c", 0.25, 0.25, 0.25]], "relaxed_in": "r²SCAN", "before_relaxation": {"source": "a calculated one from the Alexandria database", "space_group": "Imma", "cell": {"a": 5.301, "b": 5.452, "c": 6.761}, "sites": [["Zr", "4e", 0, 0.25, 0.6119], ["Ti", "4a", 0, 0, 0], ["Co", "4c", 0.25, 0.25, 0.25]]}}, "values": {"formation_energy_eV_per_atom": -0.21, "energy_above_hull_meV_per_atom": 62, "cohesive_energy_eV_per_atom": 5.24, "band_gap_eV": 0.0, "states_at_fermi_level_per_eV_per_atom": 0.71, "unenhanced_sommerfeld_coefficient_mJ_per_K2_per_mol_of_atoms": 1.67, "density_g_per_cm3": 6.8, "volume_Å3_per_atom": 16.13, "magnetic_order": "antiferromagnetic", "kind_of_order_is_decided_in_this_method": false, "net_moment_μB_per_formula_unit": 0.0, "dimensions_of_bonding": 3, "is_polar": false, "nearest_neighbours_Å": {"Ti–Co": 2.53, "Zr–Co": 2.74}, "neighbours": {"Zr": "6 Co (2 at 2.74 and 4 at 3.18 Å), 6 Ti (2 at 2.95 and 4 at 3.07 Å) and 4 Zr (2 at 3.09 and 2 at 3.25 Å)", "Ti": "4 Co at 2.53 Å, 2 Ti at 2.73 Å and 6 Zr (2 at 2.95 and 4 at 3.07 Å) [icosahedron]", "Co": "4 Ti at 2.53 Å, 2 Co at 2.66 Å and 6 Zr (2 at 2.74 and 4 at 3.18 Å) [icosahedron]"}, "lowest_mixture_of_other_formulas": [{"formula": "TiCo", "space_group": "Pm-3m", "share_of_atoms": 0.667, "formation_energy_eV_per_atom": -0.408, "structure_is_from": "the Materials Project"}, {"formula": "Zr", "share_of_atoms": 0.333}], "energy_above_that_mixture_meV_per_atom": 62}, "notes_on_the_results": {"notes": ["The relaxed crystal is itself among the listed phases, one from Alexandria.", "The magnetic order is undecided, since the lowest states are too close to rank with confidence. DFT often gives a metal weak moments that the real one lacks, so this one's may not be real."]}, "run_times": {"relaxation_and_ground_state": ["The learned potential PET-OMat, first guess at the structure, which DFT may not use (6 atoms): 9 s on 4 vCPUs (Intel Xeon).", "r²SCAN single point, 5 runs: from 16 s (6 atoms, 1,008 k-points) to 87 s (12 atoms, 504 k-points, spin-polarised) on 4 vCPUs, summing to 2.7 min.", "r²SCAN relaxation, 2 runs (6 atoms, 432 k-points): 18 s (5 steps) and 25 s (6 steps) on 4 vCPUs (Intel Xeon).", "r²SCAN relaxation (12 atoms, 504 k-points, spin-polarised, 5 steps): 5 s on one H100 GPU.", "r²SCAN single point, 9 runs (light settings): from 6 s (6 atoms, 500 k-points) to 2.0 min (12 atoms, 256 k-points, spin-polarised) on 4 vCPUs (Intel Xeon), summing to 8.8 min.", "r²SCAN single point with band energies (12 atoms, 504 k-points, bands at 220 k-points, spin-polarised): 61 s on 16 vCPUs (Intel Xeon).", "Together these used 66 vCPU-minutes and 5 s of an H100."]}}